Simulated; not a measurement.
{"kind": "the pinning of a ferroelectric domain wall by a point defect", "material": "Hf₀.₅Zr₀.₅O₂ (ordered, in planes that alternate along c)", "phase": "the polar orthorhombic phase (Pca2₁), with its long axis a, its polar and spacer layers of oxygen stacked along b, and its polar axis c. Its non-polar parent is taken as the cubic fluorite", "condition": "on its own relaxed lattice", "wall": "180° wall on (110), with the tetragonal pattern reversed and the polar layers in register", "domains": "B is A under the operation (a,b,−c) about a cation's site of the cubic fluorite. The tetragonal pattern is the oxygen columns' alternating shift along a.", "route": "As the wall moves, the threefold oxygens pass through the cations' plane, into the next tetrahedron along c.", "defect": "La in place of Hf, with a charge of −1", "site": "at (0.5, 0.5, 0) of the non-polar parent's cell", "method": "Plane-wave PAW DFT at 0 K, with no applied field and no zero-point energy, in our DFT code, whose builds are named with the runs below. The main method is r²SCAN+rVV10, on whose forces the structures were relaxed. The periodic cell has 216 sites and two walls, and is 33 Å long. Its vectors are held at the clean cell's, midway through a step. The defect repeats every 8.9 Å along the wall, one to 74 Å², and every energy is for that area. A uniform background balances its charge, with no correction. Its images make a charged sheet, whose field can attract a wall that is more polarisable than a domain. One wall was put at 4 places, 3.6 Å apart. At each, the defect began on its own site, wherever the switching had carried that, and its diffusion wasn't searched. Deep in a domain the defect lies 10.0 Å or more from either wall. Each time DFT relaxed it, the learned potential PET-MAD then relaxed 11 shaken copies, and DFT tried the lowest other forms that it found, and those from the wall's other places, if any. PET-MAD also relaxed up to 12 starts each time with one nearby oxygen moved by about 1 Å. DFT tried up to three low forms from those, and any like forms from the other places, short of a hop, which lowered none of the structures. A wall's stated distance leaves out any slide or lean of under a fifth of a step. At its lowest place, the host's moves and any empty site count from a clean cell whose wall lies only about there, which can shift them by 0.1 Å or more. A climbing elastic band joins each place to the next. It began on the clean wall's path, and on another too where PET-MAD found a lower one from other orders of the moving rows. The values in r²SCAN, PBEsol, LDA and HSE06 are single points on the main method's structures, stretched to each one's own lattice, which tend to agree better than separate relaxations would. Our DFT code's energies are on a shifted 2×2×1 k-mesh, at a cutoff of 540 eV (510 in HSE06). Its search for lower electronic states was on for each of those points, which were closed shells, without spin.", "numerical_checks": "For 55 cases in AlN, GaN and ZnO, a cell of 1.5 or 2 times the area, with longer columns, changed 54 bindings by 0.012 eV on average (7% of their mean size, and 0.15 eV at most, though some under 0.04 eV rose by half or more), and one by 0.22 eV, or 46% (GaN's N vacancy with a charge of +3, which took another form in the wider cell). But the barrier through the defect, less the clean wall's, fell in 46 of the 47 that have one, on average by about 100% of its mean size, and in nine enough to change its sign. For three defects in PbTiO₃, at 2.25 times the area, those two changes were 27% and 87%. For six at HfO₂'s Pbca wall, at twice the area, they were 7% and 104%, and for a charged vacancy the second changed sign. At another of HfO₂'s (010) walls three bindings fell by 8 to 38%, most for a charged vacancy that had held the wall partway through a step. So barriers, and such bindings, hold only for the cell that is named. Other walls of fluorites, and the niobates, hadn't been compared so. In 16 cases VASP's bindings on the same structures differed by 4% on average. Three times as many shaken copies changed none of 15 defects in AlN, HfO₂ and PbTiO₃ by over 1 meV, but shakes can miss a lower form altogether. Only fluorites can have had such starts, and the method says if they did. ", "series": ["The 180° wall on (110), with the tetragonal pattern reversed and the polar layers in register, moving so that the threefold oxygens pass through the cations' plane, into the next tetrahedron along c, in Hf₀.₅Zr₀.₅O₂ (ordered, in planes that alternate along c), on its own relaxed lattice, with a defect at (0.5, 0.5, 0) of the non-polar parent's cell, in a supercell of 216 sites, changing the defect", "The 180° wall on (110), with the tetragonal pattern reversed and the polar layers in register, moving so that the threefold oxygens pass through the cations' plane, into the next tetrahedron along c, with La in place of a cation, with a charge of −1, at (0.5, 0.5, 0) of the non-polar parent's cell, in a supercell of 216 sites, changing the crystal"], "lab_check": "No measured wall energy, barrier or binding energy was found for HfO₂ or ZrO₂, so these values are unchecked. Of the first twelve 180° walls calculated in Hf₀.₅Zr₀.₅O₂, the main method's lowest is the one that is locally Pbca, which is the one that has been imaged (PMC8814215). That is a weak test, since earlier calculations agree. A preprint's line scans find more La at two of HfO₂'s walls than in the domains (arXiv:2603.15041), and our mark, set beforehand, was that La paired with a vacancy binds by over 0.05 eV at more than half of the walls. It does so at four of the six that were calculated, one of them by only 0.07 eV, and the other two give no binding, since the vacancy hops. That too is weak, as it tests only a sign, and our rule for telling a hop was settled after those runs.", "doubts": ["Some of these results are doubtful; see the notes after them."], "frame": "The wall lies in the xy plane, with the domain A above it and B below, and a step moves it upwards, so that B grows. From the non-polar parent, A's cations are shifted against its anions towards +x, and B's towards −x, and at a 90° wall both towards +z as well. A row is a line of atoms along x.", "meanings": "The binding energy is how far the lowest of the wall's places lies below the defect deep in the domain that it prefers. It's about zero or negative for a defect that repels the wall. The highest climb is the largest rise from any place to a later one as the wall passes, where steps beyond those calculated are taken to have the clean barrier.", "binding_energy_eV": {"r²SCAN+rVV10": 0.369, "r²SCAN": 0.341, "PBEsol": 0.32, "LDA": 0.36, "HSE06": 0.331}, "energy_deep_in_B_less_that_deep_in_A_eV": {"r²SCAN+rVV10": 0.0, "r²SCAN": 0.0, "PBEsol": 0.0, "LDA": 0.0, "HSE06": 0.0}, "clean_wall's_barrier_eV": {"r²SCAN+rVV10": 0.245, "r²SCAN": 0.262, "PBEsol": 0.256, "LDA": 0.257, "HSE06": 0.283}, "barrier_of_the_step_through_the_defect_upwards_and_downwards_eV": {"r²SCAN+rVV10": [0.141, 0.646], "r²SCAN": [0.164, 0.641], "PBEsol": [0.154, 0.604], "LDA": [0.141, 0.634], "HSE06": [0.188, 0.654]}, "highest_climb_to_pass_the_defect_upwards_and_downwards_eV": {"r²SCAN+rVV10": [0.615, 0.695], "r²SCAN": [0.603, 0.679], "PBEsol": [0.576, 0.657], "LDA": [0.617, 0.702], "HSE06": [0.614, 0.697]}, "agreement": "The methods agree on the sign of the defect's binding energy to the wall, and span 13% of the largest value. The methods agree on the sign of the barrier of the step through the defect, as the mean of its two directions, less the clean wall's, and span 17% of the largest value. The methods agree on the sign of the highest climb to pass the defect, in the harder direction, less the clean wall's barrier, and span 10% of the largest value.", "as_the_wall_passes": {"states": ["defect deep in A", "wall 6.4 Å below the defect", "top of band 1", "wall 2.8 Å below the defect", "top of band 2", "wall 0.9 Å above the defect", "top of band 3", "wall 4.5 Å above the defect", "defect deep in B"], "energies_eV": {"r²SCAN+rVV10": [0.0, 0.073, 0.325, 0.135, 0.276, -0.369, 0.182, -0.02, 0.0], "r²SCAN": [0.0, 0.073, 0.338, 0.135, 0.3, -0.341, 0.209, -0.006, 0.0], "PBEsol": [0.0, 0.07, 0.337, 0.13, 0.284, -0.32, 0.21, -0.009, 0.0], "LDA": [0.0, 0.071, 0.342, 0.132, 0.274, -0.36, 0.2, -0.018, 0.0], "HSE06": [0.0, 0.077, 0.366, 0.135, 0.323, -0.331, 0.236, 0.003, 0.0]}}, "in_r²SCAN+rVV10": {"clean_wall_energy_mJ_per_m2": 163, "single_domain": {"lattice_Å": {"a": 5.251, "b": 5.039, "c": 5.063}, "change_of_polarisation_as_the_wall_passes_by_Berry_phases_µC_per_cm2": 134.4}, "deep_in_A": {"La in place of Hf": {"distances_to_the_nearest_counter_ions_Å": [2.21, 2.31, 2.37, 2.4, 2.42, 2.43, 2.46, 3.04], "Bader_charge": 2.14}, "furthest_move_of_a_host_atom": "O, by 0.31 Å"}, "deep_in_B": {"La in place of Hf": {"distances_to_the_nearest_counter_ions_Å": [2.21, 2.31, 2.37, 2.4, 2.42, 2.43, 2.46, 3.04], "Bader_charge": 2.14}, "furthest_move_of_a_host_atom": "O, by 0.31 Å"}, "at_the_lowest_of_the_wall's_places": {"La in place of Hf": {"distances_to_the_nearest_counter_ions_Å": [2.22, 2.3, 2.32, 2.43, 2.47, 2.48, 2.63, 2.92], "Bader_charge": 2.13}, "furthest_move_of_a_host_atom": "O, by 0.43 Å"}}, "from_the_last_filled_level_to_the_first_empty_one_on_the_k-mesh_deep_in_A_deep_in_B_and_at_the_lowest_place_eV": {"about": "The charged sheet bends the bands across this cell, which can narrow these by 1 eV or more, and in a squat cell its images can widen them. So they're neither the crystal's gap nor a lone defect's level.", "r²SCAN+rVV10": [4.27, 4.32, 4.22], "HSE06": [5.37, 5.41, 5.31], "with_the_walls_and_no_defect": {"r²SCAN+rVV10": 4.6, "HSE06": 5.71}}, "structure_in_r²SCAN+rVV10": {"about": "The atoms within 3.9 Å of the defect at the lowest of the wall's places, in Å from it.", "atoms": ["La 0.000 0.000 0.000", "O -0.479 -1.887 1.070", "O 1.331 -0.184 -1.866", "O 0.541 0.953 2.050", "O -1.354 -0.237 -2.005", "O 1.307 2.071 -0.306", "O -1.342 2.076 -0.182", "O -2.457 -0.129 0.918", "O 2.780 -0.097 0.886", "O 1.868 -2.450 -0.208", "O -0.588 -2.908 -1.655", "Zr 2.460 1.814 1.599", "Zr -2.600 1.826 1.554", "Zr -2.542 1.562 -1.909", "Zr 2.522 1.580 -1.945", "Hf 0.009 -0.077 -3.565", "Zr -2.472 -1.976 1.717", "O -0.652 1.900 -3.014", "Hf 0.000 -3.656 0.175", "Hf 0.056 3.659 0.129", "Zr 2.659 -1.963 1.697", "Hf -0.011 0.241 3.797", "Zr -2.548 -1.950 -2.065", "Zr 2.539 -1.945 -2.083", "O 1.303 -1.508 3.311"]}, "notes_on_the_results": {"doubts": ["The clean barrier in this cell is 20% above that of the same wall in its narrowest cell, for equal areas."]}, "run_times": ["r²SCAN+rVV10 relaxation of the unit cell in our DFT code, with starts or steps proposed by the learned potential PET-MAD, and its Berry phases (12 atoms): 55 s on 8 vCPUs (AMD EPYC).", "r²SCAN+rVV10 relaxations and elastic bands of a clean wall in our DFT code, with starts or steps proposed by the learned potential PET-MAD and a rough term for long-range fields (108 atoms): 1,569 s on 16 vCPUs (AMD EPYC).", "r²SCAN+rVV10 single points in our DFT code, with a search for lower electronic states, 3 runs (108 to 216 atoms): 423 to 2,305 s each on 16 vCPUs (AMD EPYC).", "r²SCAN+rVV10 relaxations and elastic bands of the clean wall in the defect's cell, in our DFT code, with starts or steps proposed by the learned potential PET-MAD (216 atoms): 3,221 s on 32 vCPUs (AMD EPYC).", "r²SCAN+rVV10 relaxations of the defect with the wall at one place, in our DFT code, with starts or steps proposed by the learned potential PET-MAD, 6 runs (216 atoms): 246 to 635 s each on 16 vCPUs (AMD EPYC, Intel Xeon).", "r²SCAN+rVV10 relaxations in our DFT code, where the defect's forms at the wall's places differed, from each other's (216 atoms): 395 s on 16 vCPUs (AMD EPYC).", "a search by the learned potential PET-MAD for forms of the defect with one anion moved far, and r²SCAN+rVV10 relaxations in our DFT code of any low ones, 6 runs (216 atoms): 102 to 460 s each on 16 vCPUs (AMD EPYC, Intel Xeon).", "r²SCAN+rVV10 elastic bands of one step of the wall, in our DFT code, with starts or steps proposed by the learned potential PET-MAD, 3 runs (216 atoms): 2,006 to 3,818 s each on 16 vCPUs (AMD EPYC, Intel Xeon).", "r²SCAN relaxation of the unit cell in our DFT code, with starts or steps proposed by the learned potential PET-MAD, and its Berry phases (12 atoms): 61 s on 8 vCPUs (AMD EPYC).", "r²SCAN single points in our DFT code, with a search for lower electronic states, 2 runs (216 atoms): 948 to 2,279 s each on 16 vCPUs (AMD EPYC).", "PBEsol relaxation of the unit cell in our DFT code, with starts or steps proposed by the learned potential PET-MAD, and its Berry phases (12 atoms): 62 s on 8 vCPUs (AMD EPYC).", "PBEsol single points in our DFT code, with a search for lower electronic states, 2 runs (216 atoms): 627 to 692 s each on 16 vCPUs (AMD EPYC, Intel Xeon).", "LDA relaxation of the unit cell in our DFT code, with starts or steps proposed by the learned potential PET-MAD, and its Berry phases (12 atoms): 55 s on 8 vCPUs (AMD EPYC).", "LDA single points in our DFT code, with a search for lower electronic states, 2 runs (216 atoms): 319 to 637 s each on 16 vCPUs (Intel Xeon).", "HSE06 relaxation of the unit cell in our DFT code, with starts or steps proposed by the learned potential PET-MAD (12 atoms): 60 s on 8 vCPUs (AMD EPYC).", "HSE06 single points in our DFT code, with a search for lower electronic states, 2 runs (216 atoms): 140 to 268 s each on one H100."]}